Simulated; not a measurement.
{"formula": "Mg2TeS", "space_group": "I-42d", "property": "Raman spectrum", "method": {"name": "harmonic modes at Γ, from force constants by displacements in r²SCAN+rVV10, and Born charges and Raman tensors by perturbation theory in r²SCAN, with Placzek's formula for a powder's areas at 532 nm and 300 K, off resonance", "program": "The DFT code, with our own scripts for the modes, their symmetries and their areas", "known_error": "In our tests on 40 insulators, half of 110 measured Raman lines were met within 1.4%, and nine in ten within 7%; the line of largest area was the one that is measured strongest in 8 of 10 crystals (whose spectra we took from memory), and no efficiency was set against a measured one."}, "notes": ["Strongest means of largest area. Widths aren't calculated, and a narrow line may stand taller.", "Only a few kinds of bond are examined in naming a mode's motion, so it may also stretch others.", "The values leave out spin–orbit coupling.", "The remaining notes are on the crystal's structure and ground state.", "The gap in r²SCAN+rVV10 is typically 20 to 30% too narrow, by our tests.", "With spin–orbit coupling a gap in r²SCAN+rVV10 is usually too narrow, so it needn't be nearer the real one than the gap without."], "caution": "The crystal's structure or ground state is in some doubt; see the notes after the results.", "values": {"lines_allowed_by_symmetry": 13, "strongest_line_cm-1": 278, "strongest_line_percent_of_area": 67, "strongest_line_efficiency_1e-9_per_cm_per_sr": 240, "total_efficiency_1e-9_per_cm_per_sr": 360, "lines": [{"frequency_cm-1": 70, "symmetry": "E", "area_percent_of_strongest": 13, "kinetic_energy_and_motion": "Te 77%, Mg 20%"}, {"frequency_cm-1": 92, "symmetry": "B1", "area_percent_of_strongest": "<1", "kinetic_energy_and_motion": "Te 86%"}, {"frequency_cm-1": 117, "symmetry": "B2", "area_percent_of_strongest": "<1", "kinetic_energy_and_motion": "S 37%, Mg 34%, Te 28%"}, {"frequency_cm-1": 123, "symmetry": "E", "area_percent_of_strongest": 1, "kinetic_energy_and_motion": "Mg 43%, S 42%"}, {"frequency_cm-1": 190, "symmetry": "E", "area_percent_of_strongest": "<1", "kinetic_energy_and_motion": "S 43%, Mg 32%, Te 26%"}, {"frequency_cm-1": 217, "symmetry": "B1", "area_percent_of_strongest": 9, "kinetic_energy_and_motion": "Mg 46%, S 41%"}, {"frequency_cm-1": 235, "symmetry": "E", "area_percent_of_strongest": 13, "kinetic_energy_and_motion": "Mg 80%, Te 20%"}, {"frequency_cm-1": 249, "symmetry": "B2", "area_percent_of_strongest": 3, "kinetic_energy_and_motion": "Mg 89%"}, {"frequency_cm-1": 278, "symmetry": "A1", "area_percent_of_strongest": 100, "kinetic_energy_and_motion": "Mg 100%"}, {"frequency_cm-1": 295, "symmetry": "E", "area_percent_of_strongest": 5, "kinetic_energy_and_motion": "S 49%, Mg 49%; stretches Mg–S"}, {"frequency_cm-1": 301, "symmetry": "B1", "area_percent_of_strongest": 4, "kinetic_energy_and_motion": "S 56%, Mg 43%; stretches Mg–S"}, {"frequency_cm-1": 330, "symmetry": "E", "area_percent_of_strongest": "<1", "kinetic_energy_and_motion": "Mg 52%, S 48%; stretches Mg–S"}, {"frequency_cm-1": 336, "symmetry": "B2", "area_percent_of_strongest": "<1", "kinetic_energy_and_motion": "Mg 53%, S 47%; stretches Mg–S"}], "optical_modes_by_where_symmetry_allows_them": {"Raman": "A1 + 3B1", "Raman and infrared": "3B2 + 6E", "neither Raman nor infrared": "2A2"}, "mean_electronic_permittivity": 4.52}, "structure": {"cell": {"a": 6.052, "c": 11.97}, "sites": [["Mg", "8d", 0.2935, 0.25, 0.125], ["Te", "4a", 0, 0, 0], ["S", "4b", 0, 0, 0.5]], "relaxed_in": "r²SCAN+rVV10", "starting_structure": "a calculated one from the Alexandria database"}, "ground_state": {"method": "r²SCAN+rVV10", "program": "dft", "energy_above_hull_meV_per_atom": 55, "magnetic_order": "none"}, "notes_on_the_results": {"notes": ["In the vibration at 278 cm⁻¹, with the largest move of an atom taken as 0.1 Å, the first-order changes of length include +0.05 Å for Mg–S (2.47 Å long) and −0.06 Å for Mg–Te (2.77 Å long).", "Polar modes are given at their transverse frequencies, with only the Raman area that is scattered within about 15 cm⁻¹ of those. Their longitudinal and oblique waves scatter at other frequencies, up to 387 cm⁻¹, and are left out of the lines, the total and the shares.", "A separate calculation of its harmonic spectrum, by frozen waves, found no imaginary mode at its own wavevectors.", "The remaining notes are on the crystal's structure and ground state.", "Learned potentials relaxed some other structures of this formula and put them higher, and DFT didn't calculate them, so one may still be lower."]}, "run_times": {"this_property": ["r²SCAN+rVV10 finite-difference Γ-point phonons with their ground state (8 atoms, 75 k-points): 27 s on 16 vCPUs (AMD EPYC).", "r²SCAN DFPT permittivity and Born charges with their ground state (8 atoms, 75 k-points, further k-points of its own for the field's response): 27 s on 4 vCPUs (Intel Xeon 6975P-C).", "r²SCAN DFPT Raman tensors and χ⁽²⁾ with their ground state (8 atoms, 3×3×3 k-mesh, 6×6×6 k-mesh for the density and further k-points of its own for the field's response): 80 s on 16 vCPUs (AMD EPYC).", "Together these used 30 vCPU-minutes."]}}